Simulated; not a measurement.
{"formula": "ScVRu", "space_group": "Cmcm", "property": "plasma frequency and Fermi velocity", "method": {"name": "r²SCAN", "program": "The DFT code and BoltzTraP2 26.3.1", "known_error": "In our tests on 28 metals, its plasma frequencies missed the measured ones by 13% in the median and were mostly too high, most of all in the magnets Fe and FeSn, at 1.7 and 2.6 times the measured."}, "notes": ["BoltzTraP2 interpolated the bands from 2260 irreducible k-points. The sums over the Fermi surface are at 300 K, without spin–orbit coupling. The plasma frequency is Drude's, unscreened. All electrons are taken to have one mean free path λ, which isn't calculated. Correlations that make electrons heavier are left out.", "These are the figures of the magnetic order that is given, and can change much with that order.", "The remaining notes are on the crystal's structure and ground state.", "r²SCAN can give a metal moments that are too large, or that the real one lacks, and can choose the wrong order."], "caution": "The crystal's structure or ground state is in some doubt; see the notes after the results.", "structure": {"cell": {"a": 3.133, "b": 13.71, "c": 4.417}, "sites": [["Sc", "4c", 0, 0.0812, 0.25], ["V", "4c", 0, 0.7628, 0.25], ["Ru", "4c", 0, 0.4056, 0.25]], "relaxed_in": "r²SCAN", "starting_structure": "a calculated one from the Alexandria database"}, "values": {"plasma_frequency_eV": 3.27, "rms_fermi_velocity_1e5_m_per_s": 3.22, "resistivity_times_mean_free_path_1e-16_ohm_m2": 15.9, "lowest_plasma_frequency_eV": 2.51, "highest_plasma_frequency_eV": 3.89, "resistivity_times_mean_free_path_along_best_axis_1e-16_ohm_m2": 10.4, "resistivity_times_mean_free_path_along_worst_axis_1e-16_ohm_m2": 29.7}, "ground_state": {"method": "r²SCAN", "program": "dft", "energy_above_hull_meV_per_atom": 89, "magnetic_order": "antiferromagnetic"}, "notes_on_the_results": {"notes": ["The plasma frequency is 3.89 eV along a, 3.28 along c and 2.51 along b, with a root mean square of 3.27. On their own k-mesh, these sums have 0.63 states per eV and atom at the Fermi level.", "The resistivity times λ is 10.4 × 10⁻¹⁶ Ω m² along a, 16.8 along c and 29.7 along b, with a harmonic mean of 15.9.", "The remaining notes are on the crystal's structure and ground state.", "In its magnetic order, a distortion strains the crystal by up to 0.6% and shifts atoms by up to 0.02 Å, which is averaged out in the structure that is given."]}, "run_times": {"this_property": ["r²SCAN single point with band energies, 11 runs (12 atoms, 480 k-points, spin-polarised): from 31 s (bands at 565 k-points) to 96 s (bands at 320 k-points) on 16 vCPUs, summing to 10 min.", "BoltzTraP2, band interpolation and Boltzmann transport, 4 runs (12 atoms, 18 bands): from 5 s (116 irreducible k-points) to 24 s (2,260 irreducible k-points) on 4 vCPUs (Intel Xeon), summing to 40 s.", "Together these used 2.7 vCPU-hours."]}}